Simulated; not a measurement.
{"what": "The passage of one Zn atom through monolayer 1H-MoSe₂ with no defect.", "series": ["Metals through monolayer 1H-MoSe₂ with no defect (the metal changes)", "Zn through openings in monolayer 1H-MoSe₂ (the opening changes)", "Zn through sheets with no defect (the sheet changes)"], "method": "Plane-wave PAW DFT in our DFT code, with a smooth cutoff about 450 eV, Gaussian smearing of 0.01 eV, a dipole correction and a search for lower electronic states at each minimum and top. Structures, and every value that names no other method, are from r²SCAN+rVV10 on Γ alone, at its own lattice constant. The values of HSE06+rVV10, rev-vdW-DF2, RPBE are single points at those structures, and not their own minima or saddles. HSE06's rVV10 has our DFT code's own fitted damping. RPBE has no dispersion. Each value under energies includes the change that r²SCAN+rVV10 gave on a Γ-centred 3×3 k-mesh. The periodic cell is neutral, with one guest, and the sheet free-standing, with no substrate, metal film or field. Energies are static, with no zero-point or thermal terms, and with collinear spin and no spin–orbit coupling.", "search": "The learned potential PET-MAD-S 1.6 proposed the structures: it dropped the atom on up to ten spots of each face (or of one, where they're alike) and put it at 16 random places in the sheet, all within 2.5 Å of the cell's middle, and relaxed 7 ways through, of which 3 had their minima relaxed in DFT. The minima and tops given here were then relaxed in r²SCAN+rVV10, with every atom free and the cell fixed, the tops by a climbing elastic band. The atom was also dropped on any of the usual sites that those lacked in r²SCAN+rVV10 itself. The path is the lowest over all those hops, which may be joined through copies by symmetry. Hops that looked far lower than the highest weren't climbed. No path was tried on which the atom stays behind in place of one of the sheet's, so a lower route may exist.", "lab_check": "The barriers are unchecked, as we found no measured one for a metal's passage through a known opening. Against related measurements, mostly on supported sheets or bulk crystals, r²SCAN+rVV10 missed two of our marks. Taking a top under the free atom's energy plus 0.3 eV as passable, it gave 4 of 5 reported outcomes (3 of them inferred with DFT's help), but not the only one that was blocked, Au at bilayer silica. For K on graphene it gave a binding 46% (0.46 eV) stronger, and a height just over 7% lower, than those on graphite, against marks of 25% and 7%. It met our marks on 6 bond lengths in graphene's holes (1.2% off on average; 4 are EXAFS fits of N-doped carbon powders) and on adatoms' sites and magnetism (5 of 6 right, but not Co's site).", "known_errors": "The search can miss a lower path or minimum. A second one, with other random starts and twice the effort, moved 5 of 58 random cases' barriers by over 0.1 eV: one down by 0.4 eV (53%), and four up by 8 to 14%. Another learned potential led DFT to a barrier over 0.1 eV lower in 2 of 27 (by 4 to 5%), and to such a deeper minimum in 1 of 28 (by 7% of its binding). Cells about twice as large moved 10 barriers by 0.05 eV on average (1.5% of their mean, but 45% of the smallest), and their binding energies by up to 7%, though the cases that depend most on the k-mesh weren't among them. In 4 cases VASP, on the same structures, differed by up to 0.02 eV in the barrier (at most 8%) and up to 0.13 eV in the binding energy (29% of that one).", "definitions": "A minimum counts if the guest has pulled none of the sheet's atoms from its place, or else only where no other was found. A landing is the lowest such one that an atom dropped from that side relaxed into, which can lie within the sheet, or at which the proposed paths stopped at over 2.2 Å from the middle on that side, if the way from there has the same top. A barrier is the path's top over that landing, so it leaves out the energy to get away again afterwards. The binding energy is the free atom's and the empty sheet's, less that of the deepest minimum that counts, which needn't lie on the path. A height is over the sheet's middle plane, as that lies about the atom. The solid metal is hcp Zn.", "empty_sheet": {"cell": "Mo27Se54", "unstrained_lattice_constant_A": 3.304, "faces_are_alike": true, "widest_straight_channel_radius_to_the_nuclei_A": 1.91, "cell_moment_muB": {"r²SCAN+rVV10": 0.0, "HSE06+rVV10": 0.0, "rev-vdW-DF2": 0.0, "RPBE": 0.0}, "highest_filled_and_lowest_empty_level_from_the_upper_vacuum_eV": {"r²SCAN+rVV10": [-5.58, -4.01], "HSE06+rVV10": [-5.81, -3.87]}}, "free_atom_moment_muB": {"r²SCAN+rVV10": 0.0, "HSE06+rVV10": 0.0, "rev-vdW-DF2": 0.0, "RPBE": 0.0}, "energies": {"barrier_from_above_eV": {"r²SCAN+rVV10": 3.32, "HSE06+rVV10": 3.29, "rev-vdW-DF2": 3.78, "RPBE": 4.02}, "binding_energy_eV": {"r²SCAN+rVV10": 0.2, "HSE06+rVV10": 0.23, "rev-vdW-DF2": 0.15, "RPBE": -0.14}, "top_over_the_free_atom_eV": {"r²SCAN+rVV10": 3.12, "HSE06+rVV10": 3.06, "rev-vdW-DF2": 3.63, "RPBE": 4.16}, "deepest_minimum_over_the_solid_metal_eV": {"r²SCAN+rVV10": 1.49}, "top_over_the_solid_metal_eV": {"r²SCAN+rVV10": 4.81}}, "agreement": {"barrier_from_above": "The 4 functionals span 0.73 eV (22% of r²SCAN+rVV10's value), and agree on the sign.", "binding_energy": "The 4 functionals span 0.37 eV (185% of r²SCAN+rVV10's value), and differ in sign.", "top_over_the_free_atom": "The 4 functionals span 1.10 eV (35% of r²SCAN+rVV10's value), and agree on the sign."}, "rates": {"about": "log₁₀ of the passages a second of an atom at the upper landing, by Arrhenius's law with an assumed, and not calculated, attempt frequency of 10¹³ per second. It leaves out getting away on the far side, and the atom's leaving by easier ways.", "at_100_C": {"r²SCAN+rVV10": -31.8, "HSE06+rVV10": -31.4, "rev-vdW-DF2": -38.1, "RPBE": -41.3, "spread_in_decades": 9.9}, "at_400_C": {"r²SCAN+rVV10": -11.9, "HSE06+rVV10": -11.6, "rev-vdW-DF2": -15.3, "RPBE": -17.1, "spread_in_decades": 5.5}}, "landing_from_above": {"height_A": 4.37, "nearest_neighbours_A": {"Se": [3.33, 3.33, 3.33]}, "guest_hirshfeld_moment_muB": 0.0, "guest_bader_charge_e": 0.07, "largest_move_of_a_sheet_atom_A": 0.02, "cell_moment_muB": {"r²SCAN+rVV10": 0.0, "HSE06+rVV10": 0.0, "rev-vdW-DF2": 0.0, "RPBE": 0.0}, "highest_filled_and_lowest_empty_level_from_the_upper_vacuum_eV": {"r²SCAN+rVV10": [-5.61, -4.04], "HSE06+rVV10": [-5.77, -3.87]}}, "top_of_the_path": {"height_A": 1.96, "nearest_neighbours_A": {"Se": [2.23, 2.35, 2.36], "Mo": [2.67]}, "guest_hirshfeld_moment_muB": 0.01, "guest_bader_charge_e": 0.67, "sheet_bonds_opened": ["Mo–Se from 2.53 to 4.34 Å"], "sheet_bonds_made": ["Mo–Se from 4.16 to 2.80 Å"], "largest_move_of_a_sheet_atom_A": 1.15, "cell_moment_muB": {"r²SCAN+rVV10": 0.0, "HSE06+rVV10": 0.0, "rev-vdW-DF2": 0.0, "RPBE": 0.0}, "highest_filled_and_lowest_empty_level_from_the_upper_vacuum_eV": {"r²SCAN+rVV10": [-4.97, -4.76], "HSE06+rVV10": [-5.29, -4.62]}, "energy_of_bending_the_sheet_alone_eV": 5.25}, "path": {"about": "From above to below, in r²SCAN+rVV10, without the finer mesh. Energies count from the landing from above, and the images' include the smearing's entropy.", "steps": [{"minimum_eV": 0.0, "height_A": 4.37, "nearest_neighbours_A": {"Se": [3.33, 3.33, 3.33]}}, {"hop": "climbed", "top_eV": 3.3, "images_height_A": [4.46, 4.68, 4.26, 3.39, 2.69, 2.15, 1.96, 1.2, 0.86], "images_eV": [0.02, 0.03, 0.0, 0.34, 1.8, 2.3, 3.3, 3.23, 3.22], "images_cell_moment_muB": [0.0, 0.0, 0.0, 0.0, 0.0, 0.0, 0.0, 0.0, 0.0]}, {"minimum_eV": 3.22, "height_A": 0.86, "nearest_neighbours_A": {"Se": [2.26, 2.31, 2.46], "Mo": [2.57, 2.59, 2.91]}}, {"hop": "climbed", "top_eV": 3.28, "images_height_A": [0.86, 0.42, -0.01, -0.42, -0.86], "images_eV": [3.22, 3.28, 3.23, 3.28, 3.22], "images_cell_moment_muB": [0, 0, 0, 0, 0], "its_dips_relaxed": [{"minimum_eV": 3.2, "height_A": 0.0, "nearest_neighbours_A": {"Se": [2.38, 2.38, 2.62, 2.62], "Mo": [2.49, 2.53, 2.75]}}]}, {"minimum_eV": 3.22, "height_A": -0.86, "nearest_neighbours_A": {"Se": [2.26, 2.31, 2.46], "Mo": [2.57, 2.59, 2.91]}}, {"hop": "a copy of another by symmetry", "top_eV": 3.3, "images_height_A": [-0.86, -1.2, -1.96, -2.15, -2.69, -3.39, -4.26, -4.68, -4.46], "images_eV": [3.22, 3.23, 3.3, 2.3, 1.8, 0.34, 0.0, 0.03, 0.02], "images_cell_moment_muB": [0.0, 0.0, 0.0, 0.0, 0.0, 0.0, 0.0, 0.0, 0.0]}, {"minimum_eV": 0.0, "height_A": -4.37, "nearest_neighbours_A": {"Se": [3.33, 3.33, 3.33]}}], "higher_paths_tops_eV": [3.39, 3.43]}, "structures": {"about": "Cartesian positions in Å, from r²SCAN+rVV10, of the guest and of 24 of the sheet's atoms about its way.", "cell": [[14.866, 8.583, 0.0], [-14.866, 8.583, 0.0], [0.0, 0.0, 17.0]], "empty": ["Mo 3.30 1.91 0.00", "Mo 0.00 1.91 0.00", "Se 1.65 0.95 1.66", "Se 1.65 0.95 -1.66", "Se 0.00 3.81 1.66", "Se 0.00 3.81 -1.66", "Mo -3.30 -3.81 0.00", "Se -1.65 -4.77 1.66", "Se -1.65 -4.77 -1.66", "Mo 0.00 -3.81 0.00", "Mo -1.65 -0.95 0.00", "Se 0.00 -1.91 1.66", "Se 0.00 -1.91 -1.66", "Mo 1.65 -0.95 0.00", "Se 3.30 -1.91 1.66", "Se 3.30 -1.91 -1.66", "Mo -4.96 -0.95 0.00", "Se -3.30 -1.91 1.66", "Se -3.30 -1.91 -1.66", "Se -4.96 0.95 1.66", "Se -4.96 0.95 -1.66", "Mo -3.30 1.91 0.00", "Se -1.65 0.95 1.66", "Se -1.65 0.95 -1.66"], "landing_from_above": ["Zn -1.65 -0.95 4.38", "Mo 3.31 1.91 0.00", "Mo 0.00 1.91 0.00", "Se 1.66 0.96 1.66", "Se 1.65 0.95 -1.66", "Se 0.00 3.82 1.66", "Se 0.00 3.81 -1.66", "Mo -3.30 -3.82 0.00", "Se -1.65 -4.77 1.66", "Se -1.65 -4.77 -1.66", "Mo 0.00 -3.82 0.00", "Mo -1.65 -0.95 0.02", "Se 0.01 -1.91 1.67", "Se -0.01 -1.90 -1.65", "Mo 1.65 -0.95 0.00", "Se 3.31 -1.91 1.66", "Se 3.30 -1.91 -1.66", "Mo -4.96 -0.95 0.00", "Se -3.31 -1.91 1.67", "Se -3.30 -1.90 -1.65", "Se -4.96 0.96 1.66", "Se -4.96 0.95 -1.66", "Mo -3.31 1.91 0.00", "Se -1.65 0.96 1.67", "Se -1.65 0.95 -1.65"], "top_of_the_path": ["Zn -1.44 -1.07 2.08", "Mo 3.33 1.90 0.02", "Mo 0.12 2.03 0.01", "Se 1.70 1.02 1.73", "Se 1.67 0.89 -1.58", "Se 0.04 3.93 1.66", "Se 0.05 3.89 -1.68", "Mo -3.35 -3.98 0.01", "Se -1.69 -4.84 1.73", "Se -1.59 -4.75 -1.58", "Mo 0.00 -3.87 0.20", "Mo -2.63 -0.39 -0.22", "Se 0.48 -2.19 2.22", "Se -0.37 -1.69 -1.05", "Mo 1.70 -0.93 0.20", "Se 3.44 -1.93 1.72", "Se 3.22 -1.90 -1.58", "Mo -5.15 -1.18 -0.03", "Se -3.53 -2.09 1.70", "Se -3.47 -2.13 -1.76", "Se -4.83 0.88 1.53", "Se -4.73 0.82 -1.62", "Mo -3.20 2.19 -0.03", "Se -1.61 1.25 1.70", "Se -1.54 1.21 -1.76"]}, "run_times": ["relaxation with r²SCAN+rVV10 in our DFT code (3 atoms): 7 s on 8 vCPUs (AMD EPYC).", "starting structures, relaxed by the learned potential PET-MAD-S 1.6 (81 atoms): 41 s on 4 vCPUs (AMD EPYC).", "r²SCAN+rVV10 relaxations in our DFT code, with searches for lower electronic states, 10 runs (81 to 82 atoms): 140 to 445 s each on 16 vCPUs (AMD EPYC).", "a search for resting places and paths, by the learned potential PET-MAD-S 1.6 (82 atoms): 1,669 s on 8 vCPUs (AMD EPYC).", "r²SCAN+rVV10 climbing elastic band in our DFT code, with a search for lower electronic states at its top, 7 runs (82 atoms): 986 to 7,213 s each on 16 vCPUs (AMD EPYC).", "single points in our DFT code, with searches for lower electronic states, by r²SCAN+rVV10, rev-vdW-DF2, RPBE, 4 runs (1 to 82 atoms): 27 to 846 s each on 16 vCPUs (AMD EPYC).", "HSE06+rVV10 single point in our DFT code, started from r²SCAN+rVV10's, with searches for lower electronic states, 3 runs (1 to 82 atoms): 12 to 62 s each on one H200.", "single points in our DFT code, with searches for lower electronic states, by r²SCAN+rVV10 (81 atoms): 294 s on 16 vCPUs (AMD EPYC).", "HSE06+rVV10 single point in our DFT code, started from r²SCAN+rVV10's, with searches for lower electronic states (81 atoms): 45 s on one H100.", "r²SCAN+rVV10 relaxation of the solid metal in our DFT code (2 atoms): 20 s on 8 vCPUs (AMD EPYC)."]}